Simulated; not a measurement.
{"title": "H* + H* → H₂(g), at neighbouring atoms of two dimers in one row (Si–H and Si–H) on Si(001)-2×1, with one Ge atom just under the site", "sort": "recombinative desorption", "process": "epitaxy on Si from the vapour, or its doping, pretreatment or contamination", "equation": "H* + H* → H₂(g)", "surface": "Si(001)-2×1, with one Ge atom just under the site: rows of dimers, eight to a cell. It is clean but for the reacting site. The site is neighbouring atoms of two dimers in one row (Si and Si), which each bear H. In the equation, * marks a group on the surface.", "series": [{"series": "recombinative desorption, as a guest atom changes (reaction: H* + H* → H₂(g); crystal: Si; face: (001)-2×1; cover of the other sites: none; at neighbouring atoms of two dimers in one row (Si–H and Si–H))", "what_changes": "a guest atom", "here": "with one Ge atom just under the site"}, {"series": "recombinative desorption, as the site changes (reaction: H* + H* → H₂(g); crystal: Si; face: (001)-2×1; cover of the other sites: none; a guest atom: with one Ge atom just under the site)", "what_changes": "the site", "here": "at neighbouring atoms of two dimers in one row (Si–H and Si–H)"}, {"series": "recombinative desorption, as the reaction changes (crystal: Si; face: (001)-2×1; cover of the other sites: none; site: neighbouring atoms of two dimers in one row; a guest atom: with one Ge atom just under the site)", "what_changes": "the reaction", "here": "H* + H* → H₂(g), at neighbouring atoms of two dimers in one row (Si–H and Si–H)"}, {"series": "recombinative desorption, as the cover of the other sites changes (reaction: H* + H* → H₂(g); crystal: Si; face: (001)-2×1; a guest atom: with one Ge atom just under the site; at neighbouring atoms of two dimers in one row (Si–H and Si–H))", "what_changes": "the cover of the other sites", "here": "none"}], "method": {"slab": "The slab has 7 atomic layers, and was built at the bulk's r²SCAN+rVV10 lattice constants. Its lowest two layers are held, as is the underside's ending of H. The top's reconstruction and cover were chosen, and weren't tested against others. For this record DFT relaxed all but the 64 held atoms of the slab's 146 (GeSi₁₁₁H₃₄), in a periodic cell of 15.37 by 15.37 Å at 90° (2.36 nm²) that is 22.5 Å high.", "dft": "Plane-wave PAW DFT in our DFT code, with a cutoff of 510 eV (around which the plane waves fade out), the single k-point (0.25, 0.25), Gaussian smearing of 0.02 eV and a dipole correction. Each gas is one molecule in a box, at the same cutoff. Structures were converged on r²SCAN+rVV10's own forces, to 0.03 eV/Å unless a doubt says otherwise, by our optimiser, in which a learned potential only chooses the next point. Each energy is then a single point with a search for lower electronic states, magnetic ones included. The values in HSE06-D3(BJ), rev-vdW-DF2 and RPBE are such single points on r²SCAN+rVV10's structures, and not those methods' own minima or saddles. RPBE has no dispersion term, so can put a state that dispersion binds, as it does a large adsorbed molecule, far too high.", "search": "Paths were searched with the potential PET-MAD (PET-MAD-S 1.6, learned from r²SCAN without spin), with D3(BJ) added. From 1 choice of reacting atoms it relaxed 96 poses with the bonds half made, tried to climb from 2 of them to saddles, and drove the bonds from 10 other starts, and found 12 paths, repeats included. One of the lowest paths was then tried in DFT. Each saddle has a negative curvature in DFT, and was followed down on both sides. A lower path, or another reaction altogether, may exist.", "zero_point_terms": "They are harmonic, from the vibrations of 9 atoms at and around the reacting bonds, with all the others held. Each is for r²SCAN+rVV10's own states, and needn't suit a method whose value is between others."}, "known_errors": ["This sort of step missed our check against measurements. Against 6 measured barriers to the desorption of H₂ from Si, Ge and diamond, and of HCl and HBr from Ge, with zero-point terms added and the lowest of our mechanisms for each, r²SCAN+rVV10 was off by 0.33 eV on average (15% of their mean size), and too high in 4. On the same structures the error was 0.34 eV (15%) in HSE06-D3(BJ), 0.43 eV (19%) in rev-vdW-DF2, 0.49 eV (21%) in RPBE. Of 8 differences over 0.3 eV between those cases, r²SCAN+rVV10 had the right sign in 8, and was off by 0.63 eV (39%) on average. Most of the references rest on desorption peaks with an assumed prefactor, and are uncertain by about 15%. The largest misses, on diamond, are each for one mechanism. ", "In 94 random steps of this kind, a second search with two to four times the tries found a path more than 0.1 eV lower, or one with no barrier, in 6, where barriers averaged 1.0 eV. Six slower ones hadn't ended, and neither search can find a mechanism that wasn't among its routes.", "On our structures, mostly of non-metals, VASP's single points repeated 133 of r²SCAN+rVV10's barriers to 0.008 eV on average (1% of their mean size), and 159 reaction energies to 0.012 eV (1%). A finer k-mesh moved such values by under 0.01 eV on average (under 1%), and by 0.17 eV at most.", "Energies are electronic ones, extrapolated to no smearing, with no zero-point, thermal or entropy terms and no spin–orbit coupling. They hold for this slab and coverage, and the slab's size wasn't varied for this case."], "doubts": ["Some of these results are doubtful; see the notes after them."], "reacting_bonds": {"site_and_mechanism": "the two groups join and leave", "bonds_to_form": ["H145–H146"], "bonds_to_break": ["Si11–H145", "Si15–H146"]}, "outcome": "One saddle was found on the path.", "values": [{"quantity": "barrier", "definition": "The energy of the saddle less that of the surface before the step.", "eV": {"r²SCAN+rVV10": 2.25, "HSE06-D3(BJ)": 2.21, "rev-vdW-DF2": 1.99, "RPBE": 2.04}, "agreement": "The slab's 3 methods with dispersion span 0.26 eV, or 12% of r²SCAN+rVV10's value.", "zero_point_term_to_add_eV": {"r²SCAN+rVV10": -0.1}}, {"quantity": "reverse barrier", "definition": "The energy of the saddle less that of the path's end.", "eV": {"r²SCAN+rVV10": 0.11, "HSE06-D3(BJ)": 0.1, "rev-vdW-DF2": 0.03, "RPBE": 0.11}, "agreement": "The slab's 3 methods with dispersion span 0.08 eV, or 73% of r²SCAN+rVV10's value.", "zero_point_term_to_add_eV": {"r²SCAN+rVV10": 0.03}}, {"quantity": "reaction energy", "definition": "The energy of the products apart less that of the surface before the step. It's negative where the step releases energy. The surface after is the lowest of 3 relaxed forms.", "eV": {"r²SCAN+rVV10": 1.98, "HSE06-D3(BJ)": 1.87, "rev-vdW-DF2": 1.51, "RPBE": 1.37}, "agreement": "The slab's 3 methods with dispersion agree on the sign, and span 0.47 eV, or 24% of r²SCAN+rVV10's value. RPBE, without dispersion, has the same sign as r²SCAN+rVV10.", "zero_point_term_to_add_eV": {"r²SCAN+rVV10": -0.16}}, {"quantity": "reaction energy before anything leaves", "definition": "The energy of the path's end less that of the surface before the step.", "eV": {"r²SCAN+rVV10": 2.14, "HSE06-D3(BJ)": 2.11, "rev-vdW-DF2": 1.96}, "zero_point_term_to_add_eV": {"r²SCAN+rVV10": -0.12}}, {"quantity": "desorption energy of what leaves", "definition": "The energy of the products apart less that of the path's end. It includes the surface's relaxation afterwards, and no barrier to it was searched for.", "eV": {"r²SCAN+rVV10": -0.16, "HSE06-D3(BJ)": -0.23}, "zero_point_term_to_add_eV": {"r²SCAN+rVV10": -0.04}}], "rate_constants": {"about": "log₁₀ of rates in s⁻¹ over one saddle at one site, by harmonic transition-state theory. Each takes its method's energies, and r²SCAN+rVV10's quantum vibrations of the atoms that the zero-point terms cover, with those under 50 cm⁻¹ raised to that. The spread is that of the methods with dispersion. It isn't the whole error, since tunnelling, other paths, anharmonic motion and the other atoms' entropy are left out. None is given where a barrier is too low for the theory, or from a molecule that the method binds by under 3kT. They haven't been checked against measurements, and aren't rates of growth or etching.", "tables": [{"of": "From the surface before the step over the saddle.", "rates": [{"celsius": 400, "log10_per_second": {"r²SCAN+rVV10": -2.4, "HSE06-D3(BJ)": -2.2, "rev-vdW-DF2": -0.5, "RPBE": -0.9}, "spread_in_decades": 1.9}, {"celsius": 600, "log10_per_second": {"r²SCAN+rVV10": 1.4, "HSE06-D3(BJ)": 1.6, "rev-vdW-DF2": 2.9, "RPBE": 2.6}, "spread_in_decades": 1.5}, {"celsius": 800, "log10_per_second": {"r²SCAN+rVV10": 3.8, "HSE06-D3(BJ)": 4.0, "rev-vdW-DF2": 5.0, "RPBE": 4.8}, "spread_in_decades": 1.2}, {"celsius": 1000, "log10_per_second": {"r²SCAN+rVV10": 5.4, "HSE06-D3(BJ)": 5.6, "rev-vdW-DF2": 6.5, "RPBE": 6.3}, "spread_in_decades": 1.1}]}]}, "notes": ["HSE06-D3(BJ)'s values are less sure, since the program warned of the surface before the step, the saddle, the path's end and the surface after the step (dispersion reference change)."], "states": {"about": "All of these are r²SCAN+rVV10's, unless a key names another method. An atom's number is its place in the cell, and a bonded neighbour is any atom within about 1.3 times the sum of the covalent radii, which at a saddle can be a mere contact. Energies count from the surface before the step, with any arriving gas far away. An imaginary wavenumber is from DFT's curvature along a direction that the optimiser's model gave, so its size is a lower limit. Stiff vibrations are the harmonic ones above 1300 cm⁻¹, of the atoms around the reacting bonds alone. Bader's charges are left out where their basins were doubtful, and on a slab with covalent bonds between like atoms, where their signs can mislead. Löwdin's are on another scale, and are too positive by the electrons that their orbitals miss, as their mean shows. Atoms' moments are Hirshfeld's. A slab's gap and edges are those of the whole thin slab at its k-points, surface states and underside included, so they aren't the material's own. Those points omit Γ, so they can overstate even the slab's gap, and serve only to compare states. Where a molecule has no bound empty level, its LUMO is a state of its box. The dipole is the whole cell's, and is positive where its positive end is on top.", "in_order": [{"state": "the surface before the step", "is": "a minimum", "energy_eV": 0.0, "lengths_Å": {"H145–H146": 3.84, "Si11–H145": 1.49, "Si15–H146": 1.49}, "stiff_vibrations_per_cm": [2164, 2171], "bonded_neighbours_Å": {"Si11": "H145 1.49, Si27 2.36, Si12 2.39, Ge23 2.39", "Si15": "H146 1.49, Si27 2.35, Si31 2.35, Si16 2.40", "H145": "Si11 1.49", "H146": "Si15 1.49"}, "loewdin_charges_e": {"Si11": 0.2, "Si15": 0.17, "H145": -0.04, "H146": -0.04, "mean of all atoms": 0.04}, "moments_muB": {"cell": 0.0}, "gap_eV": {"r²SCAN+rVV10": 0.59, "HSE06-D3(BJ)": 0.96}, "band_edges_from_the_vacuum_eV": {"r²SCAN+rVV10": {"highest_filled": -5.23, "lowest_empty": -4.64}, "HSE06-D3(BJ)": {"highest_filled": -5.38, "lowest_empty": -4.43}}, "dipole_e_Å": -0.21}, {"state": "the path's start", "is": "a minimum", "energy_eV": 0.0, "lengths_Å": {"H145–H146": 3.83, "Si11–H145": 1.49, "Si15–H146": 1.49}}, {"state": "the saddle", "is": "a saddle", "energy_eV": 2.25, "lengths_Å": {"H145–H146": 0.81, "Si11–H145": 2.22, "Si15–H146": 2.25}, "angles_deg": {"Si11–H145–H146": 130, "Si15–H146–H145": 131}, "imaginary_wavenumber_per_cm": 300, "stiff_vibrations_per_cm": [3064], "bonded_neighbours_Å": {"Si11": "Si27 2.34, Si12 2.37, Ge23 2.40", "Si15": "Si27 2.32, Si31 2.35, Si16 2.36", "H145": "H146 0.81", "H146": "H145 0.81"}, "loewdin_charges_e": {"Si11": 0.05, "Si15": 0.06, "H145": 0.02, "H146": 0.02, "mean of all atoms": 0.04}, "moments_muB": {"cell": 0.0, "Si16": 0.52, "Si12": -0.52, "Si11": 0.18, "Si15": -0.18}, "gap_eV": {"r²SCAN+rVV10": 0.52, "HSE06-D3(BJ)": 0.85}, "dipole_e_Å": -0.23}, {"state": "the path's end", "is": "a minimum", "energy_eV": 2.14, "lengths_Å": {"H145–H146": 0.75, "Si11–H145": 3.13, "Si15–H146": 3.18}, "stiff_vibrations_per_cm": [4348], "bonded_neighbours_Å": {"Si11": "Si12 2.33, Si27 2.34, Ge23 2.38", "Si15": "Si16 2.32, Si27 2.32, Si31 2.33", "H145": "H146 0.75", "H146": "H145 0.75"}, "loewdin_charges_e": {"Si11": 0.06, "Si15": 0.04, "H145": 0.03, "H146": 0.03, "mean of all atoms": 0.04}, "moments_muB": {"cell": 0.0, "Si12": -0.47, "Si11": 0.44, "Si15": -0.43}, "gap_eV": {"r²SCAN+rVV10": 0.51, "HSE06-D3(BJ)": 0.84}, "dipole_e_Å": -0.24}, {"state": "the surface after the step", "is": "a minimum", "bonded_neighbours_Å": {"Si11": "Si12 2.35, Si27 2.39, Ge23 2.44", "Si15": "Si27 2.33, Si31 2.33, Si16 2.34"}, "loewdin_charges_e": {"Si11": -0.09, "Si15": 0.24, "mean of all atoms": 0.04}, "gap_eV": {"r²SCAN+rVV10": 0.59, "HSE06-D3(BJ)": 0.97}, "band_edges_from_the_vacuum_eV": {"r²SCAN+rVV10": {"highest_filled": -5.35, "lowest_empty": -4.76}, "HSE06-D3(BJ)": {"highest_filled": -5.51, "lowest_empty": -4.54}}, "dipole_e_Å": -0.33}, {"state": "the leaving gas", "is": "a molecule of H₂", "lengths_Å": {"H145–H146": 0.74}, "stiff_vibrations_per_cm": [4425], "bonded_neighbours_Å": {"H145": "H146 0.74", "H146": "H145 0.74"}, "loewdin_charges_e": {"H145": 0.04, "H146": 0.04, "mean of all atoms": 0.04}, "homo_lumo_gap_eV": {"r²SCAN+rVV10": 10.91, "HSE06-D3(BJ)": 11.48}}]}, "structures": {"about": "Positions in Å of the reacting groups and the atoms that hold them, with the vacuum along +z. The slab is periodic in its plane, so two bonded atoms may be printed a cell apart. The minima and saddles are r²SCAN+rVV10's.", "the path's start": "Si11 8.45 7.73 15.02; Si12 10.83 7.67 14.92; Si15 8.37 11.56 14.99; Si16 10.77 11.53 14.94; Ge23 7.76 5.79 13.79; Si27 7.79 9.62 13.78; Si31 7.81 13.51 13.80; H145 7.92 7.70 16.41; H146 7.86 11.53 16.39", "the saddle": "Si11 8.45 7.79 15.02; Si12 10.81 7.67 14.89; Si15 8.41 11.51 14.87; Si16 10.77 11.52 14.91; Ge23 7.75 5.82 13.84; Si27 7.77 9.61 13.71; Si31 7.79 13.53 13.83; H145 8.18 9.29 16.63; H146 8.18 10.10 16.60", "the path's end": "Si11 8.48 7.70 14.95; Si12 10.81 7.65 14.87; Si15 8.43 11.58 14.85; Si16 10.76 11.55 14.92; Ge23 7.75 5.76 13.79; Si27 7.77 9.61 13.80; Si31 7.80 13.56 13.79; H145 8.15 9.30 17.63; H146 8.16 10.04 17.62"}, "notes_on_the_results": {"doubts": ["In at least one state a bare dimer is flat, with opposed spins, where the clean face's are buckled. ", "The products apart lie below the path's end, so the surface or the molecule has rearranged, and the desorption energy is no plain binding energy."]}, "run_times": ["relaxations with the learned potential PET-MAD and D3(BJ) (146 atoms): 58 s on 8 vCPUs (AMD EPYC).", "r²SCAN+rVV10 relaxation in our DFT code, with the learned potential PET-MAD choosing the steps, 10 runs (144 to 146 atoms): 84 to 477 s each on 16 vCPUs (AMD EPYC, Intel Xeon).", "r²SCAN+rVV10 single point in our DFT code, with a search for lower electronic states, 13 runs (144 to 146 atoms): 154 to 521 s each on 16 vCPUs (AMD EPYC, Intel Xeon).", "search for the step's paths with the learned potential PET-MAD and D3(BJ) (146 atoms): 838 s on 16 vCPUs (AMD EPYC).", "r²SCAN+rVV10 search for saddles and their ends in our DFT code, with the learned potential PET-MAD choosing the steps (146 atoms): 961 s on 16 vCPUs (AMD EPYC).", "r²SCAN+rVV10 relaxation of a molecule in our DFT code, with the learned potential PET-MAD choosing the steps (2 atoms): 20 s on 8 vCPUs (AMD EPYC).", "r²SCAN+rVV10 single point of a molecule in our DFT code, with a search for lower electronic states (2 atoms): 14 s on 8 vCPUs (AMD EPYC).", "rev-vdW-DF2 single point of a molecule in our DFT code, with a search for lower electronic states (2 atoms): 11 s on 8 vCPUs (AMD EPYC).", "RPBE single point of a molecule in our DFT code, with a search for lower electronic states (2 atoms): 6 s on 8 vCPUs (AMD EPYC).", "HSE06-D3(BJ) single point of a molecule in our DFT code, with a search for lower electronic states (2 atoms): 12 s on 8 vCPUs (AMD EPYC).", "rev-vdW-DF2 single point in our DFT code, with a search for lower electronic states (146 atoms): 120 s on 16 vCPUs (AMD EPYC).", "RPBE single point in our DFT code, with a search for lower electronic states (146 atoms): 83 s on 16 vCPUs (AMD EPYC).", "HSE06-D3(BJ) single point in our DFT code, with a search for lower electronic states (146 atoms): 19 s on one H200.", "rev-vdW-DF2 single points on 3 structures in our DFT code, with a search for lower electronic states (146 atoms): 495 s on 16 vCPUs (AMD EPYC).", "RPBE single points on 3 structures in our DFT code, with a search for lower electronic states (146 atoms): 465 s on 16 vCPUs (AMD EPYC).", "HSE06-D3(BJ) single points on 3 structures in our DFT code, with a search for lower electronic states (146 atoms): 62 s on one H200.", "r²SCAN+rVV10 force constants by finite differences in our DFT code, 4 runs (144 to 146 atoms): 370 to 2,897 s each on 16 vCPUs (AMD EPYC).", "r²SCAN+rVV10 force constants by finite differences in our DFT code (2 atoms): 26 s on 8 vCPUs (AMD EPYC)."]}